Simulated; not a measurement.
{"formula": "Sr2Ag2Sn", "space_group": "C2/c", "property": "electric field gradients and quadrupole couplings", "method": {"name": "r²SCAN", "program": "dft", "known_error": "In our tests on 74 crystals, 83 quadrupole couplings of various elements lay typically 10% from the measured ones, and within 25% four times in five, though small ones can be far off."}, "notes": ["The gradients are for atoms at rest. Vzz is the tensor's principal value of largest size. A coupling is the size of eQVzz/h, for the isotope's tabulated quadrupole moment Q (Stone, IAEA, INDC(NDS)-0833, 2021).", "Spin–orbit coupling is left out, which can move the gradients at and beside Sn. In our tests it moved some heavy elements' by next to nothing, and Bi's in Bi₂Se₃ by over half."], "caution": "Some of these results are doubtful; see the notes after them.", "structure": {"cell": {"a": 10.635, "b": 6.08, "c": 8.901, "beta": 104.94}, "sites": [["Sr", "8f", 0.1506, 0.1449, 0.1507], ["Ag", "8f", 0.1357, 0.3661, 0.4955], ["Sn", "4e", 0, 0.6692, 0.25]], "relaxed_in": "r²SCAN", "starting_structure": "a calculated one from the Open Quantum Materials Database"}, "values": {"sites": {"Sr": {"Vzz_1e21_V_per_m2": 2.41, "asymmetry": 0.53, "Vzz_axis": "at 56° to its shortest bond (to Ag)", "isotope": "87Sr", "quadrupole_coupling_size_MHz": 17.7, "highest_NQR_line_MHz": 2.89}, "Ag": {"Vzz_1e21_V_per_m2": 16.8, "asymmetry": 0.15}, "Sn": {"Vzz_1e21_V_per_m2": 3.68, "asymmetry": 0.33}}}, "ground_state": {"method": "r²SCAN", "program": "dft", "energy_above_hull_meV_per_atom": 10, "magnetic_order": "none"}, "notes_on_the_results": {"notes": ["At Ag and Sn, a coarser mesh of k-points may change the gradient by up to a quarter, or by 0.04 × 10²¹ V/m² where it is small."]}, "run_times": {"this_property": ["r²SCAN single point with electric field gradients, 2 runs (10 atoms): 20 s (756 k-points) and 37 s (1,568 k-points) on 16 vCPUs (AMD EPYC)."]}}